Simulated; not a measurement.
{"material": "amorphous SiO₂/largely crystalline HfO₂ with an oxide layer of 50% Ce and 50% Te", "family": "dipole layers between amorphous silica and largely crystalline hafnia", "design": {"dopant": "Ce", "codopant": "Te", "share": 50}, "added_cations_1e14_per_cm2": {"Ce": 3.63, "Te": 3.63}, "method": "Learned potentials made this structure. NEP89 quenched the two films, and PET-MAD relaxed them, and then, with every mass set to 25 u, melted the middle of the stack at 5000 K, held it at 3200 K for 4.5 ps, cooled it to 1400 K in 9 ps and then to 100 K, and relaxed it. r²SCAN at 500 eV (PAW, Γ point, dipole correction) then relaxed it for up to 12 steps, towards 0.12 eV/Å. Atoms tagged 0 stayed where the potentials put them, and those tagged 2 moved as one body. The undoped stacks' and crystalline oxides' values were calculated beforehand in the DFT code, with the same PAW files. A threshold shift is the vacuum step of a blank, which is the same stack with a layer of HfO₂, less this stack's.", "check_against_measurements": "This method missed its check: for six elements, differences between mean shifts were 0.32 V off, where 0.25 was allowed and predicting no change gives 0.44. That supports a large change's direction, and not its size. The other quantities are unchecked. No measured shift was compared for Ce. No measured shift was compared for Te.", "limits": "There is no silicon channel, gate metal or fixed charge, and the layer was put at the interface by hand. The potentials have no explicit long-range electrostatics. PET-MAD's energies favour large dipoles more than r²SCAN's do, so it probably exaggerates differences between layers. The slab's free faces can set its gap. The melt's height is fixed by an assumed volume for each oxide, which the added thickness mostly repeats.", "note": "This is one small glass. Its step scatters from glass to glass by 0.6 to 1.2 V, depending on the layer, so only the mean of many is a prediction. A state's shares are as the DFT code divides it among the atoms, and another division would give other shares.", "zero_of_the_shifts": "The blank only adds HfO₂ to HfO₂, which should shift nothing, yet its vacuum step lies 0.26 ± 0.05 V from that of the stack with no layer, for an unknown cause. So the zero of these shifts is unsure by about that much, and those from the blank were mostly more negative than the measured ones.", "threshold_shift_of_all_cells_V": {"mean": -0.607, "standard_error": 0.07, "cells": 121, "mean_from_the_stack_with_no_layer": -0.352}, "r2SCAN": {"vacuum_step_hafnia_less_silica_eV": -1.52, "slab_gap_eV": 1.796, "highest_filled_state_shares": {"O": 0.78, "Si": 0.03, "Hf": 0.01, "Te": 0.18, "Ce": 0.0}, "lowest_empty_state_shares": {"O": 0.04, "Si": 0.0, "Hf": 0.0, "Te": 0.0, "Ce": 0.96}, "threshold_shift_V": -0.182, "largest_force_left_eV_per_angstrom": 0.052, "dopants": {"Ce": {"effective_coordination_number": 5.5, "oxygen_bond_angstrom": 2.249, "share_of_its_oxygens_on_Si": 0.11, "share_of_its_oxygens_on_Hf": 0.67}, "Te": {"effective_coordination_number": 3.32, "oxygen_bond_angstrom": 1.925, "share_of_its_oxygens_on_Si": 0.36, "share_of_its_oxygens_on_Hf": 0.5}}, "Si_O_Si_bridges": 44, "oxygens_on_one_Si": 8, "O_O_bonds": 0}, "structure_from_the_learned_potentials": {"cell_angstrom": [10.5, 10.5, 30.0], "elements": "O O O O O Si Si Si Si O Si Si O O O O O O O O Si Si O O Si Si O O O O Si O O Si Si O O Si O O Si Si Si Si O Si O O O O O O Si Si O O O Si O O O O O Si O O O O O Si O O Hf O Hf Hf Hf Hf O O O O O O O O O O O Hf O O O O O O O O O O O O O O Hf Hf Hf O O O O O Hf Hf Hf O O O O O Hf Hf Hf Hf Hf Hf O Hf O Hf Hf O O O O O Hf Hf O O Hf O O O Te O Te O Ce O O O O Te O Ce O O Ce O O O O Te O O O Ce", "tags": "011010011110010011100101011000111100001111111011100001110000000000111001221111211121211221222121121212211212212121211212122122221122111121222112111111111111111111111111", "positions_angstrom": [[1.5, 6.109, 8.756], [6.824, 10.289, 20.94], [10.195, 7.824, 12.878], [9.453, 1.032, 5.429], [7.98, 6.596, 12.347], [4.208, 8.184, 6.434], [9.647, 2.476, 6.224], [9.568, 6.706, 11.933], [7.317, 6.679, 13.817], [3.53, 9.457, 10.526], [7.664, 3.964, 9.649], [3.072, 6.487, 8.623], [7.533, 4.379, 8.125], [1.289, 3.893, 10.756], [8.498, 3.562, 5.81], [2.8, 2.696, 7.748], [2.174, 1.542, 10.011], [9.783, 2.531, 11.697], [4.061, 6.438, 14.37], [9.347, 2.106, 7.787], [7.524, 4.675, 6.539], [10.24, 4.023, 11.197], [7.769, 8.031, 7.868], [3.924, 3.396, 10.526], [6.704, 9.218, 7.898], [0.344, 7.205, 9.128], [7.832, 0.925, 12.255], [3.265, 4.152, 5.664], [8.193, 6.123, 6.154], [9.105, 8.671, 5.628], [2.474, 2.816, 10.958], [5.896, 2.729, 12.215], [9.277, 0.502, 9.949], [6.213, 1.15, 12.433], [9.963, 10.041, 5.94], [0.976, 9.902, 5.421], [5.645, 8.907, 6.713], [2.952, 1.328, 8.613], [5.561, 0.327, 11.227], [6.361, 0.087, 16.638], [4.853, 5.038, 13.994], [2.624, 8.149, 10.816], [8.651, 1.551, 11.021], [5.232, 3.914, 11.349], [9.749, 6.933, 10.317], [2.338, 2.895, 6.192], [9.029, 6.456, 17.49], [3.452, 6.864, 10.169], [6.368, 4.582, 10.403], [3.351, 7.867, 7.787], [0.69, 3.065, 6.059], [9.98, 10.101, 7.563], [4.397, 5.188, 6.302], [4.862, 10.145, 9.977], [5.888, 9.109, 9.297], [4.667, 5.011, 12.38], [5.934, 4.643, 6.099], [2.359, 10.478, 6.036], [3.961, 5.355, 7.87], [3.424, 9.337, 5.614], [2.252, 0.192, 7.668], [2.692, 1.472, 5.441], [4.458, 0.77, 8.876], [8.807, 7.499, 6.761], [10.143, 7.243, 7.624], [4.354, 6.725, 5.687], [1.264, 8.347, 9.896], [9.164, 4.424, 10.06], [7.635, 2.389, 10.046], [9.003, 0.622, 8.344], [7.481, 0.161, 7.914], [6.368, 7.949, 14.046], [3.972, 5.076, 24.15], [5.122, 3.325, 24.575], [2.928, 8.579, 20.433], [0.252, 9.065, 14.32], [0.339, 10.476, 19.287], [5.64, 10.318, 18.57], [10.372, 3.334, 24.579], [1.676, 10.286, 20.966], [6.76, 6.829, 20.851], [5.759, 3.195, 17.312], [2.68, 3.332, 24.526], [9.169, 9.78, 15.138], [5.442, 5.076, 22.761], [1.748, 5.314, 18.743], [3.942, 0.268, 17.36], [5.441, 8.578, 22.759], [10.368, 10.333, 24.574], [8.191, 8.667, 20.423], [7.926, 10.332, 24.524], [7.968, 8.582, 22.567], [5.443, 1.579, 22.756], [6.957, 5.091, 18.909], [2.677, 10.329, 24.521], [6.85, 8.549, 18.855], [4.128, 6.952, 20.556], [2.721, 1.584, 22.566], [7.528, 0.878, 18.671], [2.719, 8.583, 22.562], [9.627, 8.779, 18.868], [5.119, 10.328, 24.571], [5.116, 6.826, 24.574], [4.199, 10.07, 20.274], [8.154, 5.24, 20.51], [1.307, 10.334, 23.048], [8.092, 1.373, 20.487], [7.97, 5.08, 22.569], [10.368, 6.83, 24.575], [4.306, 8.255, 18.213], [7.925, 6.835, 24.524], [9.388, 10.297, 20.782], [6.56, 3.328, 23.049], [3.299, 1.426, 20.492], [1.31, 3.335, 23.05], [3.941, 8.996, 15.121], [8.926, 3.178, 17.156], [7.972, 1.584, 22.568], [7.234, 2.398, 15.339], [7.929, 3.332, 24.526], [5.546, 3.543, 19.266], [3.97, 8.577, 24.147], [9.22, 8.581, 24.152], [2.953, 5.205, 20.385], [6.556, 6.828, 23.05], [9.223, 5.08, 24.153], [2.676, 6.833, 24.517], [3.975, 1.578, 24.15], [1.324, 8.565, 15.886], [2.999, 9.112, 16.92], [6.558, 10.329, 23.049], [0.191, 8.583, 22.762], [7.08, 3.29, 20.797], [1.568, 6.88, 20.872], [2.739, 1.39, 15.191], [6.371, 6.656, 16.936], [9.224, 1.583, 24.153], [5.583, 6.823, 19.028], [0.193, 1.587, 22.763], [2.721, 5.078, 22.564], [1.305, 6.832, 23.046], [1.765, 8.888, 18.733], [4.39, 5.154, 18.863], [0.191, 5.082, 22.76], [4.392, 8.158, 13.53], [8.425, 6.701, 15.035], [0.601, 3.268, 19.038], [9.796, 4.644, 19.589], [8.489, 0.918, 16.53], [4.015, 3.415, 20.674], [2.582, 2.32, 12.513], [0.917, 0.242, 13.444], [9.277, 6.932, 20.613], [1.451, 1.941, 14.02], [4.462, 3.749, 14.817], [0.245, 6.862, 18.924], [10.341, 0.628, 17.465], [5.072, 1.602, 19.393], [7.463, 4.293, 16.452], [9.948, 1.971, 19.867], [1.926, 1.521, 19.09], [6.493, 5.298, 14.19], [2.481, 8.004, 12.426], [7.903, 7.74, 16.66], [5.593, 0.648, 13.805], [1.466, 3.551, 20.775], [10.186, 5.213, 12.286], [5.053, 1.665, 15.633]]}, "structure_after_r2SCAN": {"cell_angstrom": [10.5, 10.5, 30.0], "elements": "O O O O O Si Si Si Si O Si Si O O O O O O O O Si Si O O Si Si O O O O Si O O Si Si O O Si O O Si Si Si Si O Si O O O O O O Si Si O O O Si O O O O O Si O O O O O Si O O Hf O Hf Hf Hf Hf O O O O O O O O O O O Hf O O O O O O O O O O O O O O Hf Hf Hf O O O O O Hf Hf Hf O O O O O Hf Hf Hf Hf Hf Hf O Hf O Hf Hf O O O O O Hf Hf O O Hf O O O Te O Te O Ce O O O O Te O Ce O O Ce O O O O Te O O O Ce", "tags": "011010011110010011100101011000111100001111111011100001110000000000111001221111211121211221222121121212211212212121211212122122221122111121222112111111111111111111111111", "positions_angstrom": [[1.5, 6.109, 8.756], [6.891, 10.503, 20.797], [10.219, 7.869, 12.832], [9.453, 1.032, 5.429], [7.996, 6.662, 12.264], [4.208, 8.184, 6.434], [9.647, 2.476, 6.224], [9.59, 6.746, 11.9], [7.314, 6.836, 13.711], [3.546, 9.469, 10.529], [7.672, 3.997, 9.652], [3.072, 6.487, 8.623], [7.533, 4.379, 8.125], [1.292, 3.938, 10.702], [8.498, 3.562, 5.81], [2.8, 2.696, 7.748], [2.197, 1.573, 10.02], [9.806, 2.57, 11.68], [4.081, 6.612, 14.278], [9.347, 2.106, 7.787], [7.524, 4.675, 6.539], [10.254, 4.064, 11.17], [7.769, 8.031, 7.868], [3.939, 3.462, 10.476], [6.704, 9.218, 7.898], [0.361, 7.223, 9.109], [7.838, 0.984, 12.249], [3.265, 4.152, 5.664], [8.193, 6.123, 6.154], [9.105, 8.671, 5.628], [2.493, 2.883, 10.92], [5.876, 2.781, 12.2], [9.279, 0.52, 9.95], [6.216, 1.205, 12.408], [9.963, 10.041, 5.94], [0.976, 9.902, 5.421], [5.645, 8.907, 6.713], [2.952, 1.328, 8.613], [5.586, 0.365, 11.202], [6.443, 0.269, 16.54], [4.852, 5.202, 13.938], [2.618, 8.174, 10.798], [8.668, 1.588, 11.013], [5.232, 3.973, 11.327], [9.77, 6.957, 10.289], [2.338, 2.895, 6.192], [9.054, 6.673, 17.364], [3.443, 6.878, 10.168], [6.388, 4.633, 10.405], [3.351, 7.867, 7.787], [0.69, 3.065, 6.059], [9.98, 10.101, 7.563], [4.397, 5.188, 6.302], [4.875, 10.154, 9.976], [5.895, 9.11, 9.298], [4.661, 5.087, 12.333], [5.934, 4.643, 6.099], [2.359, 10.478, 6.036], [3.961, 5.355, 7.87], [3.424, 9.337, 5.614], [2.252, 0.192, 7.668], [2.692, 1.472, 5.441], [4.458, 0.77, 8.876], [8.807, 7.499, 6.761], [10.143, 7.243, 7.624], [4.354, 6.725, 5.687], [1.277, 8.377, 9.856], [9.173, 4.46, 10.041], [7.649, 2.424, 10.045], [9.003, 0.622, 8.344], [7.481, 0.161, 7.914], [6.369, 8.113, 13.876], [4.038, 5.292, 24.018], [5.188, 3.542, 24.443], [2.985, 8.785, 20.32], [0.349, 9.132, 14.225], [0.399, 10.686, 19.155], [5.729, 10.532, 18.47], [10.438, 3.551, 24.447], [1.744, 10.503, 20.837], [6.83, 7.039, 20.722], [5.847, 3.362, 17.226], [2.746, 3.549, 24.394], [9.316, 9.966, 15.022], [5.509, 5.293, 22.629], [1.807, 5.552, 18.611], [4.024, 0.462, 17.274], [5.508, 8.794, 22.627], [10.435, 10.55, 24.442], [8.266, 8.874, 20.295], [7.993, 10.549, 24.393], [8.035, 8.798, 22.435], [5.509, 1.796, 22.624], [7.013, 5.3, 18.782], [2.744, 10.546, 24.39], [6.915, 8.746, 18.727], [4.192, 7.155, 20.44], [2.788, 1.801, 22.435], [7.614, 1.096, 18.541], [2.786, 8.8, 22.43], [9.673, 9.001, 18.733], [5.185, 10.545, 24.44], [5.183, 7.043, 24.442], [4.264, 10.263, 20.152], [8.219, 5.454, 20.375], [1.374, 10.551, 22.917], [8.159, 1.586, 20.358], [8.037, 5.297, 22.438], [10.434, 7.047, 24.443], [4.343, 8.431, 18.096], [7.992, 7.051, 24.393], [9.452, 10.515, 20.66], [6.627, 3.545, 22.917], [3.367, 1.625, 20.364], [1.377, 3.551, 22.919], [3.979, 9.132, 15.047], [9.015, 3.383, 16.964], [8.038, 1.8, 22.436], [7.253, 2.599, 15.205], [7.995, 3.548, 24.394], [5.606, 3.749, 19.16], [4.036, 8.794, 24.016], [9.286, 8.798, 24.021], [3.005, 5.418, 20.251], [6.623, 7.045, 22.918], [9.29, 5.297, 24.022], [2.742, 7.05, 24.386], [4.041, 1.795, 24.018], [1.375, 8.682, 15.829], [3.054, 9.314, 16.831], [6.625, 10.546, 22.917], [0.258, 8.8, 22.631], [7.153, 3.507, 20.672], [1.629, 7.096, 20.741], [2.77, 1.504, 15.15], [6.392, 6.862, 16.811], [9.29, 1.8, 24.022], [5.63, 7.025, 18.911], [0.26, 1.804, 22.631], [2.787, 5.295, 22.433], [1.372, 7.049, 22.914], [1.816, 9.1, 18.62], [4.447, 5.355, 18.74], [0.258, 5.299, 22.629], [4.389, 8.322, 13.443], [8.422, 6.899, 14.924], [0.65, 3.48, 18.891], [9.841, 4.855, 19.417], [8.554, 1.117, 16.378], [4.064, 3.624, 20.557], [2.611, 2.456, 12.496], [1.108, 0.267, 13.339], [9.349, 7.14, 20.474], [1.486, 1.98, 13.961], [4.473, 3.942, 14.806], [0.308, 7.087, 18.771], [10.418, 0.84, 17.345], [5.15, 1.807, 19.302], [7.513, 4.488, 16.321], [10.01, 2.189, 19.724], [2.0, 1.746, 18.97], [6.494, 5.464, 14.119], [2.458, 8.057, 12.412], [7.919, 7.931, 16.543], [5.6, 0.71, 13.783], [1.501, 3.79, 20.625], [10.196, 5.25, 12.268], [5.09, 1.854, 15.56]]}, "run_times": ["melt and quench of 2 cells with the learned potential PET-MAD, 64 runs (168 atoms): 3,313 to 7,117 s each on 4 vCPUs (AMD EPYC).", "r²SCAN relaxation, 127 runs (168 atoms): 425 to 18,325 s each on 16 vCPUs (AMD EPYC, Intel Xeon).", "HSE06 single point, 4 runs (168 atoms): 764 to 3,109 s each on 16 vCPUs (AMD EPYC, Intel Xeon)."]}